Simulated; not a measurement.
{"formula": "Ca2MgSi2O7", "space_group": "P-42_1m", "property": "the elastic constants, and the bulk, shear and Young's moduli", "method": {"name": "small strains, starting from the crystal as relaxed in rev-vdW-DF2", "program": "VASP 6.6.1", "run_in": "rev-vdW-DF2", "as_run": ["VASP strained the relaxed crystal, in rev-vdW-DF2."], "in_general": "The cell is strained slightly along each independent direction, its atoms are relaxed, and the elastic constants are read from the stresses, in the ground state's own method and magnetic order. The moduli are Hill's means for a dense polycrystal at 0 K. They say how a perfect crystal gives at first, and nothing of when it yields or breaks. Our DFT code, VASP or ABINIT gives the forces and stresses, and our own scripts fit the constants to them. Outside our DFT code they also relax the atoms, and they correct VASP's stress for its cutoff."}, "notes": ["VASP strained the relaxed crystal, in rev-vdW-DF2."], "values": {"bulk_modulus_in_GPa": 92, "shear_modulus_in_GPa": 38, "Young's_modulus_in_GPa": 101}, "structure": {"cell": {"a": 7.842, "c": 4.999}, "sites": [["Ca", "4e", 0.1681, 0.6681, 0.4957], ["Mg", "2a", 0, 0, 0], ["Si", "4e", 0.3587, 0.8587, 0.0693], ["O", "2c", 0, 0.5, 0.8107], ["O", "4e", 0.3583, 0.8583, 0.7466], ["O", "8f", 0.0821, 0.1838, 0.7786]], "relaxed_in": "rev-vdW-DF2", "starting_structure": "a calculated one from the Materials Project"}, "notes_on_the_results": {"notes": ["Elastic constants in GPa (atoms relaxed under strains of about 1%, x along a and y in the plane of a and b): C₁₁ = 150, C₁₂ = 84.2, C₁₃ = 51.2, C₃₃ = 157, C₄₄ = 27.3, C₆₆ = 59.6.", "A polycrystal, by Hill's mean: bulk modulus 91.9 GPa, shear modulus 38.5 GPa, Young's modulus 101 GPa, Poisson's ratio 0.32."]}, "run_times": {"this_calculation": ["The learned potential PET-OMat, finite-difference Hessian to precondition DFT's relaxation, 5 runs (24 atoms): 13 to 21 s each on 4 vCPUs (Intel Xeon), summing to 93 s.", "VASP, rev-vdW-DF2 relaxation in a fixed cell for the elastic constants, 5 runs (24 atoms, 72 k-points): from 60 s (2 steps) to 7.7 min (4 steps) on 32 vCPUs, summing to 22 min.", "Together these used 12 vCPU-hours."]}}